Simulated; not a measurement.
{"formula": "Rb2PbCd2Se4", "space_group": "C2/m", "property": "spin–orbit splittings at the band edges", "method": {"name": "r²SCAN with spin–orbit coupling", "program": "dft", "known_error": "In our tests on 11 semiconductors with no atom heavier than tellurium, r²SCAN's split-off energies were typically 5% under the measured ones (in Carrier and Wei, arXiv:cond-mat/0403409), while its gaps are usually too narrow, and its spin splittings have had only one test against measurement (Sakano et al., arXiv:1205.3005)."}, "notes": ["The bands, and so the gap, were made self-consistent with spin–orbit coupling, with no atom moved.", "The crystal has an inversion, which with time reversal keeps every level twofold, so no band's spins are split.", "The ground state's gap with the coupling is from another run, whose band edges were sought in another way.", "Coordinates of k are in the reciprocal axes of the conventional cell."], "caution": "The crystal's structure or ground state is in some doubt; see the notes after the results.", "values": {"r²SCAN_gap_without_the_coupling_eV": 1.63, "r²SCAN_gap_with_the_coupling_eV": 1.59, "valence_top_at": "near k = (0.87, 0.18, −0.5)", "conduction_bottom_at": "near k = (0.17, 0, 0.04)", "valence_spin_splitting_meV": 0, "valence_spin_splitting_coefficient_α_eV_Å": 0, "conduction_spin_splitting_meV": 0, "conduction_spin_splitting_coefficient_α_eV_Å": 0}, "structure": {"cell": {"a": 16.447, "b": 4.371, "c": 8.15, "beta": 109.4}, "sites": [["Rb", "4i", 0.1252, 0, 0.543], ["Pb", "2a", 0, 0, 0], ["Cd", "4i", 0.3305, 0, 0.0188], ["Se", "4i", 0.208, 0, 0.1873], ["Se", "4i", 0.4816, 0, 0.2511]], "relaxed_in": "r²SCAN+rVV10", "starting_structure": "a calculated one from the Alexandria database"}, "ground_state": {"method": "r²SCAN+rVV10", "program": "dft", "energy_above_hull_meV_per_atom": 7, "magnetic_order": "none"}, "notes_on_the_results": {"notes": ["Without the coupling, neither edge is a threefold level that lies clear of the other bands, so no split-off energy is given.", "The remaining notes are on the crystal's structure and ground state.", "Spin–orbit coupling narrows the gap in r²SCAN+rVV10 little, if at all. In our tests on such compounds of Pb, Bi or Po, that gap was typically 20 to 30% narrower than HSE06's, which may itself be too wide."]}, "run_times": {"this_property": ["r²SCAN single point, 2 runs (9 atoms): 10 s (36 k-points) and 27 s (160 k-points) on 4 vCPUs (Intel Xeon).", "r²SCAN single point with band energies (9 atoms, 36 k-points, bands at 86 k-points): 14 s on 16 vCPUs (Intel Xeon).", "r²SCAN single point with band energies, 2 runs (9 atoms, 36 k-points): 13 s (bands at 26 k-points) and 16 s (bands at 38 k-points) on 4 vCPUs (Intel Xeon).", "r²SCAN+SOC single point with band energies (9 atoms, 36 k-points, with a search for the band edges over many further k-points): 17 s on 16 vCPUs (Intel Xeon).", "Together these used 13 vCPU-minutes."]}}